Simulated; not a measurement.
{"formula": "Ag2InGa", "space_group": "R-3m", "property": "plasma frequency and Fermi velocity", "method": {"name": "r²SCAN", "program": "The DFT code and BoltzTraP2 26.3.1", "known_error": "In our tests on 28 metals, its plasma frequencies missed the measured ones by 13% in the median and were mostly too high, most of all in the magnets Fe and FeSn, at 1.7 and 2.6 times the measured."}, "notes": ["BoltzTraP2 interpolated the bands from 1914 irreducible k-points. The sums over the Fermi surface are at 300 K, without spin–orbit coupling. The plasma frequency is Drude's, unscreened. All electrons are taken to have one mean free path λ, which isn't calculated. Correlations that make electrons heavier are left out."], "values": {"plasma_frequency_eV": 8.83, "rms_fermi_velocity_1e5_m_per_s": 12.9, "resistivity_times_mean_free_path_1e-16_ohm_m2": 8.38, "lowest_plasma_frequency_eV": 7.58, "highest_plasma_frequency_eV": 9.39, "resistivity_times_mean_free_path_along_best_axis_1e-16_ohm_m2": 7.39, "resistivity_times_mean_free_path_along_worst_axis_1e-16_ohm_m2": 11.5}, "structure": {"cell": {"a": 3.106, "c": 27.215}, "sites": [["Ag", "6c", 0, 0, 0.2447], ["In", "3a", 0, 0, 0], ["Ga", "3b", 0, 0, 0.5]], "relaxed_in": "r²SCAN", "starting_structure": "a calculated one from the Alexandria database"}, "ground_state": {"method": "r²SCAN", "program": "dft", "energy_above_hull_meV_per_atom": 90, "magnetic_order": "none"}, "notes_on_the_results": {"notes": ["The plasma frequency is 9.39 eV in the ab plane and 7.58 along c, with a root mean square of 8.83. On their own k-mesh, these sums have 0.34 states per eV and atom at the Fermi level.", "The resistivity times λ is 7.39 × 10⁻¹⁶ Ω m² in the ab plane and 11.5 along c, with a harmonic mean of 8.38."]}, "run_times": {"this_property": ["r²SCAN single point with band energies, 5 runs (4 atoms, 675 k-points): from 11 s (bands at 111 k-points) to 26 s (bands at 320 k-points) on 4 vCPUs (Intel Xeon), summing to 96 s.", "r²SCAN single point with band energies, 2 runs (4 atoms, 675 k-points): 9 s (bands at 765 k-points) and 16 s (bands at 1,914 k-points) on 16 vCPUs (Intel Xeon).", "BoltzTraP2, band interpolation and Boltzmann transport, 4 runs (4 atoms, 4 bands): from 8 s (111 irreducible k-points) to 21 s (1,914 irreducible k-points) on 4 vCPUs (AMD EPYC), summing to 47 s.", "Together these used 16 vCPU-minutes."]}}